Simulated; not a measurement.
{"material": "Pb(001) on B-ended Mo₂B(001) (CuAl₂ structure)", "family": "metal films on borides", "design": {"metal": "Pb(001)", "substrate": "Mo2B(001):B"}, "interface": "Pb(001) on B-ended Mo₂B(001) (CuAl₂ structure)", "metal_structure": "fcc", "model": "A clean film on a clean face, at 0 K. It is strained to a common cell with at least six of its atoms to a layer, and never to a smaller one or a multiple of that, even where the two lattices match, so it usually meets the face at many different sites. The work of adhesion is the work to part them, or twice the metal's surface energy if that is less. The contact angle follows from it by the Young–Dupré equation.", "method": "r²SCAN+rVV10 with PAW at 450 eV, in the DFT code. The learned potential PET-MAD searched for the face's reconstruction and the film's placing, and DFT relaxed the lowest that it found, with the ceramic's lower half held and the film's outer layers rigid. There is no dipole correction. The metal's surface energy is for the film's own strain, by r²SCAN+rVV10, with its own PAW datasets and a smooth cutoff centred on 330 eV. The crystal was strained in the plane as the film is, and its planes' spacing was relaxed. A slab of eight such planes, with one cell in the plane and so no room to reconstruct, was relaxed, and counted from that crystal. With no strain that method gives 0.47 J/m², against 0.47 at 450 eV in the DFT code. Each material's crystal, the ceramic's surface energy and an insulator's band edges were calculated once beforehand, and aren't among this design's timed runs. The crystals and edges are from the DFT code, and a surface energy whose method isn't given above is from the DFT code.", "check_against_measurements": {"summary": "The work of adhesion was compared with published wetting, mostly read at second hand (Samsonov 1973, Passerone 2006 and 2007, and others). Nearly all is of liquid drops, whose works were divided by 0.78, the median ratio of the liquids' measured tensions to the calculated surface energies. On 18 pairs, changes were 1.21 J/m² off, against 1.36 for predicting none. All 18 were calculated to wet fully, though 13 were measured at over 90°, perhaps on oxidised faces. Each value is then twice the metal's surface energy, whatever the substrate. With one disputed pair, Cu on TiB₂, the method is no better than predicting no change. The height is unchecked. Those pairs are all on TiB₂, ZrB₂ and HfB₂, so the other borides are unchecked, as are films of Sb, Bi and compounds.", "properties": {"work of adhesion": {"bar": "missed, with an error in a change of 1.21 J/m² where at most 0.45 was allowed, and 55% of signs right where 80% were needed", "least_change_taken_as_resolved": "1.3 J/m²"}}}, "warnings": ["This face's ending names its highest atoms, or an ionic crystal's highest cation, which needn't make up its whole outer plane."], "caution": "Some of these results are doubtful; see the notes after them.", "work_of_adhesion_J_per_m2": 1.07, "work_to_part_J_per_m2": 1.54, "work_to_part_before_sides_relax_J_per_m2": 1.78, "work_to_part_by_PET_MAD_J_per_m2": 1.26, "given_back_as_sides_relax_J_per_m2": {"film": 0.22, "ceramic": 0.03}, "contact_angle_degrees": 0, "metal_surface_energy_J_per_m2": 0.54, "ceramic_surface_energy_mean_of_both_faces_J_per_m2": 3.36, "first_layer_above_highest_ceramic_atom_angstrom": 1.87, "first_layer_to_nearest_ceramic_atom": {"Pb–Mo": {"least_angstrom": 2.87, "mean_angstrom": 3.01, "film_atoms": 9, "film_atoms_near_the_least": 8, "near_means_within_angstrom": 0.35}, "Pb–B": {"least_angstrom": 2.37, "mean_angstrom": 2.71, "film_atoms": 9, "film_atoms_near_the_least": 1, "near_means_within_angstrom": 0.35}}, "in_the_top_angstrom_of_a_cell_of_the_bare_face": "2 B and 4 Mo", "area_angstrom2": 122.3, "film_principal_strains": [0.0525, 0.0525], "angle_as_laid_between_film_shortest_in_plane_bond_and_face_shortest_repeat_degrees": 0.0, "k_mesh": [3, 3, 1], "crystals": ["Mo₂B is indexed in I4/mcm, with a = 5.530 Å, c = 4.740 Å, as DFT relaxed it. It started from the Crystallography Open Database's entry 1511240, which PET-MAD relaxed first."], "structure_relaxed_by_PET_MAD": {"cell_angstrom": [[11.06, 0.0, 0.0], [0.0, 11.06, 0.0], [0.0, 0.0, 28.062]], "elements": ["Mo", "Mo", "Mo", "Mo", "Mo", "Mo", "Mo", "Mo", "Mo", "Mo", "Mo", "Mo", "Mo", "Mo", "Mo", "Mo", "B", "B", "B", "B", "B", "B", "B", "B", "Mo", "Mo", "Mo", "Mo", "Mo", "Mo", "Mo", "Mo", "Mo", "Mo", "Mo", "Mo", "Mo", "Mo", "Mo", "Mo", "B", "B", "B", "B", "B", "B", "B", "B", "Mo", "Mo", "Mo", "Mo", "Mo", "Mo", "Mo", "Mo", "Mo", "Mo", "Mo", "Mo", "Mo", "Mo", "Mo", "Mo", "B", "B", "B", "B", "B", "B", "B", "B", "Mo", "Mo", "Mo", "Mo", "Mo", "Mo", "Mo", "Mo", "Mo", "Mo", "Mo", "Mo", "Mo", "Mo", "Mo", "Mo", "B", "B", "B", "B", "B", "B", "B", "B", "Pb", "Pb", "Pb", "Pb", "Pb", "Pb", "Pb", "Pb", "Pb", "Pb", "Pb", "Pb", "Pb", "Pb", "Pb", "Pb", "Pb", "Pb", "Pb", "Pb", "Pb", "Pb", "Pb", "Pb", "Pb", "Pb", "Pb", "Pb", "Pb", "Pb", "Pb", "Pb", "Pb", "Pb", "Pb", "Pb"], "positions_angstrom": [[3.636, 0.998, 5.507], [3.636, 6.528, 5.507], [9.166, 0.998, 5.507], [9.166, 6.528, 5.507], [0.992, 1.898, 5.504], [0.992, 7.428, 5.504], [6.522, 1.898, 5.504], [6.522, 7.428, 5.504], [1.894, 4.54, 5.502], [1.894, 10.07, 5.502], [7.424, 4.54, 5.502], [7.424, 10.07, 5.502], [4.539, 3.633, 5.5], [4.539, 9.163, 5.5], [10.069, 3.633, 5.5], [10.069, 9.163, 5.5], [2.765, 2.768, 6.698], [2.765, 8.298, 6.698], [8.295, 2.768, 6.698], [8.295, 8.298, 6.698], [-0.0, 11.059, 6.406], [-0.0, 5.529, 6.406], [5.53, 11.059, 6.406], [5.53, 5.529, 6.406], [0.936, 3.733, 7.783], [0.936, 9.263, 7.783], [6.466, 3.733, 7.783], [6.466, 9.263, 7.783], [3.732, 4.594, 7.783], [3.732, 10.124, 7.783], [9.263, 4.594, 7.783], [9.263, 10.124, 7.783], [4.595, 1.799, 7.784], [4.595, 7.329, 7.784], [10.125, 1.799, 7.784], [10.125, 7.329, 7.784], [1.799, 0.935, 7.784], [1.799, 6.465, 7.784], [7.329, 0.935, 7.784], [7.329, 6.465, 7.784], [2.765, 2.765, 8.983], [2.765, 8.295, 8.983], [8.295, 2.765, 8.983], [8.295, 8.295, 8.983], [0.0, 0.0, 8.982], [0.0, 5.53, 8.982], [5.53, 0.0, 8.982], [5.53, 5.53, 8.982], [3.691, 0.935, 10.185], [3.699, 6.475, 10.198], [9.234, 0.938, 10.191], [9.231, 6.468, 10.191], [0.939, 1.829, 10.192], [0.945, 7.361, 10.2], [6.468, 1.826, 10.193], [6.466, 7.37, 10.187], [1.838, 4.594, 10.187], [1.829, 10.113, 10.201], [7.354, 4.591, 10.194], [7.357, 10.12, 10.195], [4.592, 3.702, 10.191], [4.585, 9.23, 10.2], [10.122, 3.705, 10.192], [10.124, 9.221, 10.186], [0.01, -0.006, 11.386], [0.003, 5.538, 11.387], [5.526, -0.012, 11.388], [5.52, 5.532, 11.385], [2.766, 2.764, 11.4], [2.766, 8.295, 11.429], [8.296, 2.764, 11.383], [8.295, 8.293, 11.401], [0.941, 3.713, 12.526], [0.917, 9.222, 12.559], [6.468, 3.71, 12.544], [6.477, 9.244, 12.558], [3.717, 4.581, 12.557], [3.696, 10.14, 12.56], [9.243, 4.592, 12.547], [9.245, 10.118, 12.528], [4.588, 1.813, 12.528], [4.609, 7.363, 12.559], [10.122, 1.816, 12.545], [10.111, 7.343, 12.557], [1.814, 0.945, 12.555], [1.836, 6.447, 12.555], [7.348, 0.935, 12.543], [7.345, 6.468, 12.527], [2.765, 2.763, 13.296], [2.764, 8.292, 13.299], [8.294, 2.761, 13.217], [8.295, 8.292, 13.297], [-0.032, -0.001, 13.282], [0.0, 5.497, 13.282], [5.53, 0.03, 13.285], [5.561, 5.528, 13.287], [11.836, 13.684, 15.209], [12.923, 10.441, 15.144], [11.672, 18.455, 15.141], [8.31, 13.824, 15.598], [8.154, 10.287, 15.208], [8.428, 17.362, 15.217], [15.826, 13.968, 15.207], [15.973, 9.19, 15.145], [14.72, 17.206, 15.139], [13.74, 15.544, 17.753], [13.939, 12.078, 17.758], [13.842, 8.288, 17.869], [10.173, 15.765, 17.739], [10.25, 11.957, 17.742], [10.039, 8.384, 17.759], [6.362, 15.667, 17.741], [6.451, 11.879, 17.739], [6.582, 8.182, 17.754], [11.992, 13.811, 20.085], [11.992, 10.124, 20.085], [11.992, 17.498, 20.085], [8.306, 13.811, 20.085], [8.306, 10.124, 20.085], [8.306, 17.498, 20.085], [15.679, 13.811, 20.085], [15.679, 10.124, 20.085], [15.679, 17.498, 20.085], [13.836, 15.654, 22.562], [13.836, 11.968, 22.562], [13.836, 8.281, 22.562], [10.149, 15.654, 22.562], [10.149, 11.968, 22.562], [10.149, 8.281, 22.562], [6.462, 15.654, 22.562], [6.462, 11.968, 22.562], [6.462, 8.281, 22.562]]}, "structure_relaxed_by_DFT": {"cell_angstrom": [[11.06, 0.0, 0.0], [0.0, 11.06, 0.0], [0.0, 0.0, 28.062]], "elements": ["Mo", "Mo", "Mo", "Mo", "Mo", "Mo", "Mo", "Mo", "Mo", "Mo", "Mo", "Mo", "Mo", "Mo", "Mo", "Mo", "B", "B", "B", "B", "B", "B", "B", "B", "Mo", "Mo", "Mo", "Mo", "Mo", "Mo", "Mo", "Mo", "Mo", "Mo", "Mo", "Mo", "Mo", "Mo", "Mo", "Mo", "B", "B", "B", "B", "B", "B", "B", "B", "Mo", "Mo", "Mo", "Mo", "Mo", "Mo", "Mo", "Mo", "Mo", "Mo", "Mo", "Mo", "Mo", "Mo", "Mo", "Mo", "B", "B", "B", "B", "B", "B", "B", "B", "Mo", "Mo", "Mo", "Mo", "Mo", "Mo", "Mo", "Mo", "Mo", "Mo", "Mo", "Mo", "Mo", "Mo", "Mo", "Mo", "B", "B", "B", "B", "B", "B", "B", "B", "Pb", "Pb", "Pb", "Pb", "Pb", "Pb", "Pb", "Pb", "Pb", "Pb", "Pb", "Pb", "Pb", "Pb", "Pb", "Pb", "Pb", "Pb", "Pb", "Pb", "Pb", "Pb", "Pb", "Pb", "Pb", "Pb", "Pb", "Pb", "Pb", "Pb", "Pb", "Pb", "Pb", "Pb", "Pb", "Pb"], "positions_angstrom": [[3.636, 0.998, 5.507], [3.636, 6.528, 5.507], [9.166, 0.998, 5.507], [9.166, 6.528, 5.507], [0.992, 1.898, 5.504], [0.992, 7.428, 5.504], [6.522, 1.898, 5.504], [6.522, 7.428, 5.504], [1.894, 4.54, 5.502], [1.894, 10.07, 5.502], [7.424, 4.54, 5.502], [7.424, 10.07, 5.502], [4.539, 3.633, 5.5], [4.539, 9.163, 5.5], [10.069, 3.633, 5.5], [10.069, 9.163, 5.5], [2.765, 2.768, 6.698], [2.765, 8.298, 6.698], [8.295, 2.768, 6.698], [8.295, 8.298, 6.698], [-0.0, 11.059, 6.406], [-0.0, 5.529, 6.406], [5.53, 11.059, 6.406], [5.53, 5.529, 6.406], [0.936, 3.733, 7.783], [0.936, 9.263, 7.783], [6.466, 3.733, 7.783], [6.466, 9.263, 7.783], [3.732, 4.594, 7.783], [3.732, 10.124, 7.783], [9.263, 4.594, 7.783], [9.263, 10.124, 7.783], [4.595, 1.799, 7.784], [4.595, 7.329, 7.784], [10.125, 1.799, 7.784], [10.125, 7.329, 7.784], [1.799, 0.935, 7.784], [1.799, 6.465, 7.784], [7.329, 0.935, 7.784], [7.329, 6.465, 7.784], [2.765, 2.765, 8.983], [2.765, 8.295, 8.983], [8.295, 2.765, 8.983], [8.295, 8.295, 8.983], [0.0, 0.0, 8.982], [0.0, 5.53, 8.982], [5.53, 0.0, 8.982], [5.53, 5.53, 8.982], [3.704, 0.942, 10.169], [3.708, 6.472, 10.173], [9.24, 0.948, 10.172], [9.235, 6.47, 10.174], [0.94, 1.826, 10.175], [0.943, 7.352, 10.174], [6.478, 1.821, 10.172], [6.474, 7.358, 10.169], [1.827, 4.588, 10.169], [1.823, 10.118, 10.173], [7.352, 4.582, 10.171], [7.356, 10.121, 10.174], [4.591, 3.705, 10.174], [4.588, 9.238, 10.173], [10.113, 3.709, 10.171], [10.119, 9.234, 10.169], [0.008, 0.0, 11.352], [0.002, 5.537, 11.351], [5.531, -0.006, 11.351], [5.525, 5.531, 11.35], [2.766, 2.765, 11.372], [2.766, 8.296, 11.362], [8.297, 2.765, 11.352], [8.297, 8.296, 11.372], [0.94, 3.712, 12.522], [0.921, 9.224, 12.532], [6.468, 3.712, 12.531], [6.482, 9.24, 12.541], [3.71, 4.581, 12.54], [3.695, 10.142, 12.532], [9.242, 4.594, 12.532], [9.243, 10.123, 12.523], [4.594, 1.819, 12.522], [4.612, 7.367, 12.531], [10.125, 1.82, 12.534], [10.112, 7.352, 12.541], [1.823, 0.951, 12.542], [1.838, 6.45, 12.532], [7.351, 0.937, 12.533], [7.35, 6.468, 12.522], [2.767, 2.766, 13.308], [2.766, 8.296, 13.26], [8.296, 2.766, 13.203], [8.297, 8.295, 13.308], [-0.024, -0.005, 13.289], [0.007, 5.506, 13.29], [5.525, 0.026, 13.289], [5.556, 5.537, 13.29], [11.78, 13.653, 15.163], [13.019, 10.48, 15.094], [11.64, 18.546, 15.094], [8.31, 13.815, 15.574], [8.129, 10.344, 15.164], [8.467, 17.292, 15.16], [15.892, 13.998, 15.16], [16.015, 9.1, 15.092], [14.634, 17.168, 15.093], [13.753, 15.516, 17.713], [13.916, 12.11, 17.722], [13.838, 8.286, 17.723], [10.214, 15.737, 17.679], [10.225, 11.905, 17.68], [10.008, 8.361, 17.722], [6.386, 15.722, 17.679], [6.396, 11.896, 17.678], [6.599, 8.202, 17.713], [11.992, 13.815, 19.989], [11.992, 10.128, 19.989], [11.992, 17.502, 19.989], [8.306, 13.815, 19.989], [8.306, 10.128, 19.989], [8.306, 17.502, 19.989], [15.679, 13.815, 19.989], [15.679, 10.128, 19.989], [15.679, 17.502, 19.989], [13.836, 15.658, 22.466], [13.836, 11.971, 22.466], [13.836, 8.285, 22.466], [10.149, 15.658, 22.466], [10.149, 11.971, 22.466], [10.149, 8.285, 22.466], [6.462, 15.658, 22.466], [6.462, 11.971, 22.466], [6.462, 8.285, 22.466]]}, "work_of_adhesion_is_capped": "The calculated work to part is larger than the metal's own work of cohesion, so the work of adhesion is the latter. The work to part is the interface's, and a margin of under about 0.1 J/m² doesn't settle which would break first.", "notes_on_the_results": {"warnings": ["The first layer's atoms have moved sideways against one another by 0.8 Å in rms, so that layer has turned or rearranged under the rest of the film, and the results are for that structure. In PET-MAD this placing takes 1.26 J/m² to part, against a median of 1.23 for all 16.", "To fit the cell, the film's area is enlarged by over 5%. The metal's surface energy is that strained film's. The comparison with measurements used unstrained ones, so it doesn't test this one.", "The work to part, the contact angle and any cap on the work of adhesion are the strained film's too. A thick film or a drop would shed the strain, and its values would need a less strained cell."]}, "run_times": ["search of a film's placings with PET-MAD (132 atoms): 85 s on 16 vCPUs (AMD EPYC).", "r²SCAN+rVV10 relaxation of a slab, 5 runs (36 to 132 atoms): 33 to 619 s each on 16 vCPUs (AMD EPYC, Intel Xeon).", "r²SCAN+rVV10 relaxation of a metal's crystal and slab, 2 runs (8 atoms): 22 to 26 s each on 16 vCPUs (Intel Xeon)."]}